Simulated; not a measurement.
{"step": "AlH(Cp)* → Al(Cp)* + H*", "abbreviations": {"Cp": "cyclopentadienyl, C5H5"}, "face": "RuAl(110)", "about": "Part of a network of reactions for the thermal atomic layer deposition of RuAl on itself. The slab was cut from the crystal at rev-vdW-DF2's lattice (a = 2.993 Å), and is 6.3 Å thick, with its lowest 50% of atoms held and Al and Ru outermost. In rev-vdW-DF2 its surface energy is 42% above that of the lowest face that was tried, (100), at chemical potentials midway between those of the film's equilibria with its two neighbouring solids. In rev-vdW-DF2's tests of this slab with Cl, CO and an adatom, a finer k-mesh than the energies' moved an energy of adsorption by up to 0.007 eV (0.4%), a wider cell (where the site was the same) by 0.01 eV (0.6%), and more held layers by 0.05 eV (2.7%), where the percentages are of those energies' mean size. The clean slab has no moment in rev-vdW-DF2, but r²SCAN+rVV10 has a magnetic state that is 1 meV an atom lower, which isn't used.", "method": "Plane-wave PAW DFT in our DFT code. rev-vdW-DF2 made the structures and vibrations, from starts that learned potentials proposed, and r²SCAN+rVV10, optB88-vdW and RPBE are single points on those structures. optB88-vdW is close kin to rev-vdW-DF2, so their agreement shows little, and RPBE has no dispersion, so it binds large fragments too weakly. A star marks what is adsorbed. Each fragment is alone in its cell on a clean face, where a film that grows is crowded and rough. Energies are electronic, with no zero-point energy unless they say so. The slab is Al32Ru32, with its lowest 32 atoms held, in a cell of 1.01 nm² by 25 Å, with a dipole correction. Its k-mesh is 2×2 shifted for structures and 3×3 for energies, which are extrapolated from a Gaussian smearing of 0.2 eV. Each energy had a search for lower electronic states. rev-vdW-DF2's also tested for a magnet, and the other methods have spin only where it found one. Wavenumbers are with the slab held still, so by the reduced mass the stretch of a bond to one of its atoms is too low, by up to about half where that atom is much the lighter. Reactants and products are each at their lowest found, and apart, from runs that aren't among those timed here. Atoms count as bonded within 1.22 times the sum of their covalent radii plus 0.1 Å, and hollows of different stacking aren't told apart.", "search": "The learned potential PET-MAD began 18 scans and 40 guesses with the bonds half made, and refined the lowest, which it also tried at 24 other places. Another learned potential climbed from 32 copies of the lowest tops. DFT tried 3 of the lowest paths, and a lower one may exist. Moves between sites and conformers are taken to be faster than the step. One calculator jumped between all these structures, which is the likely cause of any warning on its trajectory's energy.", "known_errors": ["Against 15 barriers of small molecules on Ru, Rh, Ir and NiAl, derived from measurements (three are those of functionals that match molecular beams, one of them RPBE), the mean absolute error was 0.41 eV (46% of the mean size) in rev-vdW-DF2, 0.50 (55%) in r²SCAN+rVV10, 0.35 (39%) in optB88-vdW and 0.16 (18%) in RPBE. On average rev-vdW-DF2 put the 7 from the gas 0.56 eV (77%) too low, the 5 splittings on the surface 0.29 eV (31%) too low and the 3 recombinations 0.28 eV (22%) too high. In rev-vdW-DF2, 29 differences between them of over 0.2 eV (0.87 on average) were 58% off, and 86% had the right sign. So rev-vdW-DF2 missed our pass mark (0.2 eV and 25%, with differences under 50% off and 85% right in sign). RPBE met it. Trends between faces are barely tested. No measured case had a halogen, a precursor or a large ligand, or was on Mo or a silicide.", "In all 26 whole reactions that were checked against tabulated enthalpies (of metal halides, carbonyls and RuO₄), all four methods put the way from the gaseous precursor to the film too far uphill, by a mean 1.6 to 1.9 eV a molecule (47% to 57% of the mean size). Their spread doesn't show this error, and how it's shared among the steps is unknown.", "A random 162 steps were searched again on PET-MAD alone, about three times as hard and from another seed. In rev-vdW-DF2 its top was over 0.1 eV lower (about 14% of a typical barrier) in 24, and that much higher in 11. Only 10 of the lower ones were converged saddles that lead to the products, and those were at most 0.5 eV lower.", "As a test of the program alone, VASP made r²SCAN+rVV10 single points on the same structures for 1099 steps of smaller fragments without spin. Its barriers differed from our DFT code's by a mean 0.004 eV (0.6% of their mean size), and by at most 0.03."], "outcome": "The top is a saddle that was converged on DFT's forces, with a negative curvature along its mode. DFT relaxations from its two sides gave the structures before and after it. Those could stop at 0.05 eV/Å, so either may be a shelf and no true minimum.", "top_above_the_reactants_eV": {"rev-vdW-DF2": 0.03, "r²SCAN+rVV10": 0.03, "optB88-vdW": 0.04, "RPBE": 0.04, "range": "0.01 eV, of values near zero (0.01 eV without RPBE)"}, "reaction_energy_eV": {"rev-vdW-DF2": 0.09, "r²SCAN+rVV10": 0.1, "optB88-vdW": 0.1, "RPBE": 0.11, "range": "0.02 eV, of values near zero (0.01 eV without RPBE)", "signs": "agree"}, "rates": {"about": "By transition-state theory, at kT/h over the highest in free energy of the top and the two sides, with no tunnelling, diffusion or count of equivalent paths. Where two fragments meet, a constant is per site, and is to be multiplied by both coverages. The adsorbate's atoms vibrate harmonically on a rigid slab, with imaginary modes and those under 50 cm⁻¹ raised to that, which understates the entropy of what is loosely bound.", "°C": [200, 300, 400], "forward": {"rev-vdW-DF2_zero_point_change_to_the_top_eV": -0.03, "rev-vdW-DF2_prefactor_over_the_top_at_300_°C_per_s": "6.3e+12", "log10_rate_constant_per_s": {"rev-vdW-DF2": [12.1, 12.3, 12.5], "r²SCAN+rVV10": [12.0, 12.2, 12.4], "optB88-vdW": [11.9, 12.1, 12.3], "RPBE": [11.9, 12.1, 12.3], "range": [0.2, 0.2, 0.2], "range_without_RPBE": [0.2, 0.2, 0.2]}}, "backward": "In every method its free energy only falls, so it's at the theory's ceiling of kT/h, about 1e13 per s."}, "in_rev-vdW-DF2": {"apart": {"AlH(Cp)*": "Al to 1 Al and 2 Ru; C to 1 Ru (×4); H to 1 Ru", "Al(Cp)*": "Al to 2 Al and 2 Ru; C to 1 Ru (×4)", "H*": "H to 2 Ru"}, "along_the_path": {"before": {"eV_against_the_top_on_the_structures_mesh": -0.02, "parting_Al1–H12_Å": 1.92, "bonded": "Al to 1 Al and 2 Ru; C to 1 Ru (×4); H to 1 Ru"}, "top": {"eV_against_the_top_on_the_structures_mesh": 0.0, "parting_Al1–H12_Å": 2.51, "bonded": "Al to 1 Al and 2 Ru; C to 1 Ru (×4); H to 1 Ru"}, "after": {"eV_against_the_top_on_the_structures_mesh": -0.07, "parting_Al1–H12_Å": 3.09, "bonded": "Al to 1 Al and 2 Ru; C to 1 Ru (×4); H to 1 Al and 2 Ru"}}, "at_the_top": {"bonds_to_the_slab_Å": {"Al1–Ru(s)": [2.44, 2.45], "Al1–Al(s)": [2.57], "C2–Ru(s)": [2.23], "C4–Ru(s)": [2.23], "C6–Ru(s)": [2.33], "C10–Ru(s)": [2.35], "H12–Ru(s)": [1.68]}, "own_bonds_Å": {"C2–C4": 1.48, "C4–C6": 1.43, "Al1–C8": 2.07, "C6–C8": 1.53, "C2–C10": 1.43, "C8–C10": 1.53}, "bader_charge_e": 0.16, "bader_charges_e": {"Al1": 1.53, "C2": -0.14, "C4": -0.14, "C6": -0.14, "C8": -0.6, "C10": -0.14}, "work_function_eV": {"clean": 4.91, "with_it": 4.16}, "d_band_centre_of_the_bonded_atoms_when_clean_eV": -0.83, "largest_move_of_a_slab_atom_Å": 0.19, "wavenumbers_cm-1": "261i 124 130 165 207 234 295 304 321 383 526 554 563 721 728 769 777 842 883 899 943 956 978 1026 1037 1131 1214 1289 1302 1350 1660 2839 3056 3065 3076 3081", "structure_Å": "Al1 0.00 0.00 1.82; C2 2.98 -2.99 2.21; H3 3.35 -3.94 2.60; C4 3.83 -1.78 2.20; H5 4.84 -1.80 2.61; C6 2.98 -0.63 2.28; H7 3.34 0.31 2.71; C8 1.56 -1.09 2.62; H9 1.45 -1.00 3.72; C10 1.61 -2.58 2.30; H11 0.85 -3.24 2.72; H12 1.53 1.94 1.34; Al(s) 1.34 -0.92 -0.18; Ru(s) -1.34 -0.94 -0.01; Ru(s) 0.47 1.64 0.07; Ru(s) 2.18 -3.32 0.15; Ru(s) 3.88 -0.90 0.15"}}, "notes": ["In rev-vdW-DF2, r²SCAN+rVV10, optB88-vdW, RPBE the top lies below the reactants or the products, so the barrier is only the rise to the higher of those."], "notes_on_the_results": {"doubts": ["AlH(Cp)* has a ring that lies on the slab, and holds its Al by only one carbon, so it's well on the way to splitting.", "Al(Cp)* has a ring that lies on the slab, and holds its Al by only one carbon, so it's well on the way to splitting."]}, "run_times": ["a search for a fragment's poses with the learned potential PET-MAD (76 atoms): 854 s on 16 vCPUs (Intel Xeon).", "a search for a step's saddles with the learned potential PET-MAD (76 atoms): 534 s on 16 vCPUs (Intel Xeon).", "rev-vdW-DF2 search for a saddle and its ends in our DFT code, with the learned potential PET-MAD choosing the steps, 2 runs (76 atoms): 122 to 712 s each on 16 vCPUs (AMD EPYC, Intel Xeon).", "rev-vdW-DF2 relaxation of a slab in our DFT code (64 atoms): 22 s on 16 vCPUs (AMD EPYC).", "rev-vdW-DF2 single point on a slab in our DFT code, with a search for lower electronic states, 3 runs (64 to 76 atoms): 15 to 615 s each on 16 vCPUs (AMD EPYC, Intel Xeon).", "r²SCAN+rVV10 single point on a slab in our DFT code, with a search for lower electronic states, 2 runs (64 to 76 atoms): 147 to 202 s each on 16 vCPUs (Intel Xeon).", "optB88-vdW single point on a slab in our DFT code, with a search for lower electronic states, 2 runs (64 to 76 atoms): 29 to 36 s each on 16 vCPUs (AMD EPYC).", "RPBE single point on a slab in our DFT code, with a search for lower electronic states, 2 runs (64 to 76 atoms): 24 to 52 s each on 16 vCPUs (AMD EPYC, Intel Xeon).", "searches for saddles and their ends with a learned potential, and not DFT (76 atoms): 7 s on one shared H100.", "rev-vdW-DF2 force constants of an adsorbate by finite differences in our DFT code, 2 runs (76 atoms): 549 to 773 s each on 16 vCPUs (Intel Xeon)."]}